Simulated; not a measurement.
{"formula": "YSc2Al", "space_group": "P4/mmm", "property": "relaxed structure and formation energy", "method": {"name": "r²SCAN", "program": "dft", "known_error": "On alloys and other crystals with few anions or none in our tests, it missed measured formation enthalpies by 0.05 eV per atom and volumes by 1.5% on average. Its competing phases and elements may have used any of our builds. Put on one zero, their energies agreed within 0.13 meV per atom in nine of ten, but about one magnetic run in fifty ended in another state."}, "notes": ["A learned potential took the relaxation's first steps, and DFT finished it. No distortion of lower symmetry was looked for, except any that an order of spins or orbitals brings, so the crystal may be unstable against one.", "The hull is built from a list of measured and predicted phases of these elements, in the same method. Most of those were relaxed by a learned potential and then loosely by DFT, which in a few left the potential's cell as it was.", "In our tests the cohesive energies of 22 transition metals missed by 0.4 eV per atom on average, and a compound carries its elements' errors in proportion.", "The states at the Fermi level are averaged over about 0.1 eV.", "The formation energy is relative to hcp Y (ferromagnetic in r²SCAN, unlike the real metal; the moments lower that metal by about 40 meV per Y atom), hcp Sc (ferromagnetic in r²SCAN, unlike the real metal; the moments lower that metal by about 40 meV per Sc atom) and fcc Al."], "caution": "Some of these results are doubtful; see the notes after them.", "values": {"formation_energy_eV_per_atom": -0.217, "energy_above_hull_meV_per_atom": 65, "cohesive_energy_eV_per_atom": 4.16, "band_gap_eV": 0.0, "states_at_fermi_level_per_eV_per_atom": 0.75, "unenhanced_sommerfeld_coefficient_mJ_per_K2_per_mol_of_atoms": 1.76, "density_g_per_cm3": 3.6, "volume_Å3_per_atom": 23.73, "magnetic_order": "ferromagnetic", "kind_of_order_is_decided_in_this_method": true, "net_moment_μB_per_formula_unit": 1.47, "dimensions_of_bonding": 3, "is_polar": false, "nearest_neighbours_Å": {"Sc–Sc": 3.22, "Y–Al": 3.22}, "neighbours": {"Y": "4 Al at 3.22 Å and 8 Sc at 3.23 Å [cuboctahedron]", "Sc": "4 Sc at 3.22 Å, 4 Y at 3.23 Å and 4 Al at 3.23 Å [cuboctahedron]", "Al": "4 Y at 3.22 Å and 8 Sc at 3.23 Å [cuboctahedron]"}, "lowest_mixture_of_other_formulas": [{"formula": "Sc2Al", "space_group": "P6_3/mmc", "share_of_atoms": 0.75, "formation_energy_eV_per_atom": -0.376, "structure_is_from": "the Materials Project"}, {"formula": "Y", "share_of_atoms": 0.25}], "energy_above_that_mixture_meV_per_atom": 65}, "structure": {"cell": {"a": 4.551, "c": 4.582}, "sites": [["Y", "1a", 0, 0, 0], ["Sc", "2e", 0, 0.5, 0.5], ["Al", "1c", 0.5, 0.5, 0]], "relaxed_in": "r²SCAN", "before_relaxation": {"source": "a calculated one from the Alexandria database", "space_group": "P4/mmm", "cell": {"a": 4.53, "c": 4.583}, "sites": [["Y", "1a", 0, 0, 0], ["Sc", "2e", 0, 0.5, 0.5], ["Al", "1c", 0.5, 0.5, 0]]}}, "notes_on_the_results": {"notes": ["Another structure of this formula, one from Alexandria in space group Immm, lies 18 meV per atom below the crystal. That structure has a formation energy of −0.235 eV per atom and 24.3 Å³ per atom, and is listed with 4 atoms in its primitive cell. On its own mesh of k-points, that structure's gap is zero in r²SCAN.", "DFT often gives a metal weak moments that the real one lacks, so this one's may not be real."]}, "run_times": {"relaxation_and_ground_state": ["The learned potential PET-MAD, first guess at the structure, which DFT may not use (4 atoms): 15 s on 4 vCPUs (AMD EPYC).", "r²SCAN single point, 10 runs: from 9 s (4 atoms, 5×5×5 k-mesh, spin-polarised) to 66 s (8 atoms, 216 k-points, spin-polarised, light settings) on 4 vCPUs (Intel Xeon), summing to 4.5 min.", "r²SCAN single point, 2 runs (8 atoms, spin-polarised): 9 s (6×6×6 k-mesh, light settings) and 29 s (1,152 k-points) on 16 vCPUs (AMD EPYC).", "r²SCAN relaxation (4 atoms, 392 k-points, spin-polarised, 5 steps): 38 s on 4 vCPUs (Intel Xeon).", "r²SCAN relaxation, 6 runs (spin-polarised): from 9 s (8 atoms, 192 k-points, 5 steps) to 46 s (8 atoms, 1,152 k-points, 5 steps) on 16 vCPUs (AMD EPYC), summing to 2.0 min.", "r²SCAN single point with band energies (4 atoms, 2,304 k-points, bands at 201 k-points, spin-polarised): 8 s on 16 vCPUs (AMD EPYC).", "Together these used 66 vCPU-minutes."]}}